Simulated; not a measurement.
{"material": "Zr on InAs(001)", "family": "semiconductors under one contact", "design": {"semiconductor": "InAs", "face": "(001)", "contact": "Zr"}, "name": "Zr on InAs(001)", "semiconductor": "InAs", "semiconductor_face": "(001)", "contact": "Zr", "contact_structure": "hcp", "contact_space_group": "P6_3/mmc", "spin": "none, so any magnetic order is left out", "terminating_element": null, "segregated_element": null, "method": "Periodic cells of alternating semiconductor and contact, each with two interfaces and its own orientation of the contact, which takes the strain. The learned potential PET-MAD chose each cell's endings and arrangement. Our DFT code then relaxed all but the semiconductor's middle in r²SCAN (PAW, 480 eV). A barrier joins r²SCAN's Fermi level to the bulk's HSE06 band edges through the electrostatic potential in that middle, with spin–orbit coupling in the valence edge. It and the interface energy are means of the cell's two interfaces. The interface energy is against the bulk semiconductor and the strained contact, whose strain energy is the learned potential's, at the chemical potentials given, which are in the middle of any range that is left free, and against the pure element for any added atoms. That with no reservoir has each cell at the potentials that favour it least, of those that the two crystals allow. A relaxation has settled once its forces are under 0.12 eV/Å and the next step promises under 0.03 eV, or once they are under 0.35 eV/Å and two steps have gained under 0.03 eV.", "check_against_measurements": {"summary": "The calculated electron barriers were compared with 84 published values, for cleanly laid metals and a few silicides on 16 semiconductors, and their difference between two semiconductors under one contact was 0.42 eV off (root mean square), or 0.38 eV without two partly finished cases. Diamond, SiC, GaN and ZnO were then set aside, as their barriers had been 0.6 to 1.2 eV off in separate checks of changing the contact, and on the other eleven it was 0.30 eV off, against 0.58 eV for predicting none, with barriers that were 0.16 eV too low on average, and nearly 0.4 eV on ZnS, ZnTe and CdTe. The difference between two contacts on one III–V crystal was worse than predicting none, and so was that between two nitrides or other such compounds on Si or Ge. On Ge, counting a later comparison, six of the seven contacts that were calculated under 0.35 eV measure 0.49 to 0.60. The ordered alloys, InAs, GaSb, AlSb, AlP, BP, BAs, BeTe, CdSe, the polar faces of CdS, compound contacts on any of these but Si and Ge, hole barriers, interface energies and the effect of changing the face are unchecked.", "properties": {"electron barrier": {"bar": "missed, with an error in a change of 0.42 eV, against a bar of 0.40 and 1.50 for predicting no change, once two partly finished cases are counted", "least_change_taken_as_resolved": "0.45 eV"}}, "failed": {"a barrier's change between two contacts on one III–V crystal": "an error in a change of 0.22 eV, against a bar of 0.40 and 0.17 for predicting no change", "a barrier's change between two nitrides or other such compounds on Si or Ge": "an error in a change of 0.36 eV, against a bar of 0.40 and 0.26 for predicting no change"}}, "notes": ["arsenic's chemical potential is against its layers as r²SCAN relaxed them, which lie much further apart than in grey arsenic", "every interface is clean and at 0 K; the search lets the outer 3 to 4 Å of each crystal mix, which for a reactive metal can take up most or all of the contact, as that may be only 11 Å thick", "the search is short and can miss the lowest arrangement, and the barriers have no image lowering or band bending", "the k-mesh is shifted to leave out the zone's centre, so states at a band's very edge aren't sampled; a negative barrier means that the Fermi level lies in the band, and its size is rough", "VASP supplied the band edges' small steps from the k-mesh to the true extrema, and the spin–orbit shift"], "caution": "Some of these results are doubtful; see the notes after them.", "electron_barrier_eV": -0.43, "hole_barrier_eV": 0.68, "hse06_band_gap_eV": 0.25, "interface_energy_J_per_m2": -1.51, "interface_energy_with_no_reservoir_J_per_m2": -1.31, "values_are": "means over the cells", "cells_without_a_result": 0, "barrier_standard_error_eV": 0.08, "barrier_standard_error_is": "from the 0.14 eV by which such a contact's cells usually scatter", "chemical_potentials_against_the_elements_eV": {"In": -0.39, "As": -0.39, "Zr": 0.0}, "cells": [{"contact_face": "(10-10)", "contact_strains_percent": [-0.8, -6.3], "area_angstrom2": 93.3, "formula": "As47In40Zr49", "electron_barrier_eV": -0.38, "hole_barrier_eV": 0.63, "interface_energy_J_per_m2": -1.78, "rough_electron_barriers_at_the_semiconductors_upper_and_lower_faces_from_the_field_in_its_middle_eV": [-0.46, -0.3], "k_mesh": [4, 4, 1], "largest_force_eV_per_angstrom": 0.117, "relaxation_settled": true, "thickest_mixed_layer_angstrom": 4.0, "contact_atoms": 49, "contact_atoms_over_3.6_angstrom_from_the_semiconductors": 10, "structure_from_the_learned_potential": {"lattice_angstrom": [[4.319, 8.638, 0.0], [-8.638, 4.319, 0.0], [-4.149, -2.454, 37.034]], "species": ["Zr", "Zr", "Zr", "Zr", "Zr", "Zr", "As", "As", "As", "As", "Zr", "Zr", "As", "As", "Zr", "Zr", "As", "In", "Zr", "Zr", "Zr", "Zr", "In", "In", "As", "In", "In", "As", "As", "In", "In", "In", "In", "In", "As", "As", "As", "As", "As", "In", "In", "In", "In", "In", "As", "As", "As", "As", "As", "In", "In", "In", "In", "In", "As", "As", "As", "As", "As", "In", "In", "In", "In", "In", "As", "As", "As", "As", "As", "In", "In", "In", "In", "In", "As", "As", "As", "As", "As", "In", "In", "In", "In", "In", "As", "As", "As", "As", "As", "In", "In", "In", "Zr", "As", "In", "Zr", "Zr", "As", "Zr", "As", "Zr", "Zr", "In", "As", "As", "Zr", "As", "Zr", "Zr", "Zr", "Zr", "As", "Zr", "Zr", "Zr", "Zr", "Zr", "Zr", "Zr", "Zr", "Zr", "Zr", "Zr", "Zr", "Zr", "Zr", "Zr", "Zr", "Zr", "Zr", "Zr", "Zr", "Zr", "Zr", "Zr", "Zr"], "cartesian_positions_angstrom": [[-6.866, 4.591, -15.599], [0.581, 8.873, -15.541], [-1.997, 2.92, -15.553], [-1.14, 5.872, -14.948], [-4.16, 10.325, -15.258], [-4.777, 7.275, -14.973], [-4.091, 4.642, -15.148], [-2.059, 8.387, -14.35], [0.721, 2.547, -14.354], [1.484, 6.698, -14.255], [-1.025, 10.992, -14.126], [3.213, 8.786, -13.765], [-2.923, 1.964, -13.175], [-3.325, 11.753, -13.145], [2.145, 4.544, -12.875], [-0.073, 8.535, -12.234], [-4.595, 6.931, -12.232], [-0.47, 5.7, -11.975], [-6.746, 5.433, -12.236], [-3.309, 9.216, -12.092], [-3.36, 4.566, -12.546], [-0.708, 2.865, -12.015], [-1.095, 11.253, -11.062], [2.705, 8.345, -10.734], [-5.469, 9.94, -10.581], [1.696, 3.287, -10.094], [-1.994, 7.284, -10.095], [-2.245, 4.426, -9.988], [-6.512, 4.667, -9.657], [0.396, 8.735, -8.836], [-4.077, 8.703, -8.558], [4.126, 8.653, -8.293], [-4.304, 4.348, -8.2], [-0.085, 4.36, -8.244], [0.031, 10.682, -6.949], [-4.324, 6.604, -6.876], [-4.283, 10.756, -6.884], [-0.039, 2.163, -6.79], [0.018, 6.651, -6.985], [2.16, 6.478, -5.344], [-2.16, 2.16, -5.344], [-2.16, 6.478, -5.344], [-2.16, 10.797, -5.344], [-6.478, 6.478, -5.344], [2.16, 8.638, -3.818], [-2.16, 4.319, -3.818], [-2.16, 8.638, -3.818], [-6.478, 4.319, -3.818], [2.16, 4.319, -3.818], [-4.319, 8.638, -2.29], [0.0, 0.0, -2.29], [0.0, 4.319, -2.29], [0.0, 8.638, -2.29], [-4.319, 4.319, -2.29], [-4.319, 10.797, -0.764], [0.0, 2.16, -0.764], [0.0, 6.478, -0.764], [-4.319, 2.16, -0.764], [-4.319, 6.478, -0.764], [-2.16, 6.478, 0.764], [-2.16, 10.797, 0.764], [-6.478, 6.478, 0.764], [2.16, 6.478, 0.764], [-2.16, 2.16, 0.764], [-2.16, 8.638, 2.29], [-6.478, 4.319, 2.29], [2.16, 4.319, 2.29], [2.16, 8.638, 2.29], [-2.16, 4.319, 2.29], [0.0, 4.319, 3.818], [0.0, 8.638, 3.818], [-4.319, 4.319, 3.818], [-4.319, 8.638, 3.818], [4.319, 8.638, 3.818], [0.0, 6.478, 5.344], [-4.319, 2.16, 5.344], [-4.319, 6.478, 5.344], [-4.319, 10.797, 5.344], [0.0, 2.16, 5.344], [-6.472, 6.501, 6.9], [2.169, 6.416, 6.929], [-2.185, 2.064, 6.795], [-2.149, 6.567, 6.808], [-2.161, 10.741, 6.898], [-2.02, 4.314, 8.187], [2.165, 8.649, 8.409], [-6.541, 4.3, 8.414], [-2.361, 8.602, 8.514], [-6.342, 8.632, 8.635], [0.057, 3.106, 9.603], [-0.124, 8.04, 9.783], [-4.211, 4.693, 9.63], [-4.261, 8.333, 10.521], [-4.656, 10.964, 10.692], [-1.361, 5.518, 10.728], [-7.368, 4.515, 10.976], [2.445, 8.881, 11.083], [-3.101, 2.72, 11.396], [1.663, 5.512, 11.555], [-6.29, 6.889, 11.71], [-0.308, 3.289, 12.548], [-3.818, 5.289, 12.56], [-1.276, 11.22, 12.688], [-2.989, 8.136, 12.877], [-0.371, 0.73, 13.33], [-4.266, 10.777, 13.409], [1.572, 7.609, 13.531], [-0.893, 6.476, 13.603], [-2.943, 1.778, 13.968], [-5.532, 7.896, 14.027], [-6.533, 5.061, 14.11], [-1.907, 4.167, 14.586], [0.194, 2.761, 15.659], [-2.752, 7.987, 15.575], [1.738, 5.688, 15.462], [-1.33, 10.923, 15.741], [3.339, 8.499, 15.869], [-4.092, 5.103, 15.748], [-2.69, 2.509, 17.024], [-6.846, 4.776, 17.136], [0.272, 8.337, 16.188], [-4.158, 10.229, 16.737], [-1.033, 5.613, 16.848], [-5.68, 7.563, 17.012], [-0.526, 1.454, 18.894], [-4.852, 3.41, 18.944], [2.06, 7.046, 18.344], [-1.739, 9.146, 18.388], [0.827, 4.201, 18.808], [-3.448, 6.35, 18.466], [1.003, 9.484, 19.984], [-3.499, 11.738, 19.448], [-0.662, 6.657, 19.86], [-4.736, 8.916, 19.797], [-2.202, 3.881, 20.047], [-6.282, 6.016, 19.986]]}, "structure_relaxed_in_r2scan": {"lattice_angstrom": [[4.319, 8.638, 0.0], [-8.638, 4.319, 0.0], [-4.173, -2.534, 37.029]], "species": ["Zr", "Zr", "Zr", "Zr", "Zr", "Zr", "As", "As", "As", "As", "Zr", "Zr", "As", "As", "Zr", "Zr", "As", "In", "Zr", "Zr", "Zr", "Zr", "In", "In", "As", "In", "In", "As", "As", "In", "In", "In", "In", "In", "As", "As", "As", "As", "As", "In", "In", "In", "In", "In", "As", "As", "As", "As", "As", "In", "In", "In", "In", "In", "As", "As", "As", "As", "As", "In", "In", "In", "In", "In", "As", "As", "As", "As", "As", "In", "In", "In", "In", "In", "As", "As", "As", "As", "As", "In", "In", "In", "In", "In", "As", "As", "As", "As", "As", "In", "In", "In", "Zr", "As", "In", "Zr", "Zr", "As", "Zr", "As", "Zr", "Zr", "In", "As", "As", "Zr", "As", "Zr", "Zr", "Zr", "Zr", "As", "Zr", "Zr", "Zr", "Zr", "Zr", "Zr", "Zr", "Zr", "Zr", "Zr", "Zr", "Zr", "Zr", "Zr", "Zr", "Zr", "Zr", "Zr", "Zr", "Zr", "Zr", "Zr", "Zr", "Zr"], "cartesian_positions_angstrom": [[-6.87, 4.544, -15.642], [0.629, 8.919, -15.539], [-1.985, 2.96, -15.533], [-1.176, 5.905, -14.92], [-4.177, 10.317, -15.281], [-4.61, 7.281, -14.954], [-4.108, 4.63, -15.117], [-2.021, 8.444, -14.38], [0.643, 2.401, -14.377], [1.476, 6.699, -14.249], [-1.01, 11.015, -14.09], [3.192, 8.782, -13.702], [-2.913, 1.988, -13.173], [-3.332, 11.747, -13.196], [2.181, 4.457, -12.98], [-0.079, 8.538, -12.18], [-4.59, 6.908, -12.192], [-0.316, 5.688, -11.94], [-6.73, 5.392, -12.206], [-3.291, 9.203, -12.105], [-3.268, 4.623, -12.544], [-0.679, 2.848, -12.002], [-1.066, 11.258, -11.042], [2.76, 8.473, -10.696], [-5.446, 10.064, -10.723], [1.715, 3.418, -10.135], [-2.06, 7.222, -10.178], [-2.259, 4.374, -9.971], [-6.515, 4.651, -9.633], [0.329, 8.748, -8.91], [-4.121, 8.716, -8.648], [4.146, 8.645, -8.27], [-4.318, 4.348, -8.164], [-0.062, 4.363, -8.229], [0.027, 10.662, -6.939], [-4.324, 6.623, -6.87], [-4.293, 10.728, -6.882], [-0.036, 2.165, -6.775], [0.013, 6.672, -6.967], [2.16, 6.478, -5.344], [-2.16, 2.16, -5.344], [-2.16, 6.478, -5.344], [-2.16, 10.797, -5.344], [-6.478, 6.478, -5.344], [2.16, 8.638, -3.818], [-2.16, 4.319, -3.818], [-2.16, 8.638, -3.818], [-6.478, 4.319, -3.818], [2.16, 4.319, -3.818], [-4.319, 8.638, -2.29], [0.0, 0.0, -2.29], [0.0, 4.319, -2.29], [0.0, 8.638, -2.29], [-4.319, 4.319, -2.29], [-4.319, 10.797, -0.764], [0.0, 2.16, -0.764], [0.0, 6.478, -0.764], [-4.319, 2.16, -0.764], [-4.319, 6.478, -0.764], [-2.16, 6.478, 0.764], [-2.16, 10.797, 0.764], [-6.478, 6.478, 0.764], [2.16, 6.478, 0.764], [-2.16, 2.16, 0.764], [-2.16, 8.638, 2.29], [-6.478, 4.319, 2.29], [2.16, 4.319, 2.29], [2.16, 8.638, 2.29], [-2.16, 4.319, 2.29], [0.0, 4.319, 3.818], [0.0, 8.638, 3.818], [-4.319, 4.319, 3.818], [-4.319, 8.638, 3.818], [4.319, 8.638, 3.818], [0.0, 6.478, 5.344], [-4.319, 2.16, 5.344], [-4.319, 6.478, 5.344], [-4.319, 10.797, 5.344], [0.0, 2.16, 5.344], [-6.462, 6.512, 6.905], [2.166, 6.41, 6.937], [-2.191, 2.074, 6.802], [-2.151, 6.579, 6.816], [-2.158, 10.738, 6.925], [-2.024, 4.326, 8.168], [2.213, 8.645, 8.384], [-6.556, 4.316, 8.433], [-2.325, 8.593, 8.542], [-6.343, 8.624, 8.631], [0.035, 3.08, 9.607], [-0.069, 7.992, 9.77], [-4.191, 4.705, 9.642], [-4.282, 8.332, 10.518], [-4.651, 10.951, 10.707], [-1.326, 5.529, 10.73], [-7.419, 4.516, 10.971], [2.45, 8.85, 11.071], [-3.107, 2.691, 11.414], [1.661, 5.498, 11.592], [-6.293, 6.877, 11.712], [-0.318, 3.277, 12.532], [-3.799, 5.33, 12.553], [-1.273, 11.319, 12.738], [-2.967, 8.116, 12.855], [-0.388, 0.74, 13.334], [-4.244, 10.773, 13.432], [1.588, 7.608, 13.584], [-0.878, 6.481, 13.611], [-2.991, 1.766, 13.994], [-5.53, 7.92, 14.008], [-6.564, 5.106, 14.123], [-1.925, 4.17, 14.565], [0.179, 2.815, 15.655], [-2.745, 8.027, 15.568], [1.728, 5.678, 15.495], [-1.348, 10.936, 15.768], [3.358, 8.556, 15.881], [-4.112, 5.132, 15.745], [-2.671, 2.528, 17.037], [-6.869, 4.769, 17.124], [0.306, 8.312, 16.225], [-4.152, 10.263, 16.737], [-1.069, 5.609, 16.859], [-5.661, 7.583, 16.929], [-0.515, 1.426, 18.942], [-4.86, 3.406, 18.968], [2.081, 7.07, 18.381], [-1.729, 9.109, 18.405], [0.784, 4.176, 18.778], [-3.463, 6.342, 18.482], [1.007, 9.5, 20.015], [-3.503, 11.692, 19.484], [-0.655, 6.624, 19.883], [-4.758, 8.862, 19.82], [-2.212, 3.866, 19.998], [-6.294, 6.013, 19.942]]}}, {"contact_face": "(0001)", "contact_strains_percent": [4.7, -2.2], "area_angstrom2": 111.9, "formula": "As56In48Zr79", "electron_barrier_eV": -0.42, "hole_barrier_eV": 0.67, "interface_energy_J_per_m2": -1.5, "rough_electron_barriers_at_the_semiconductors_upper_and_lower_faces_from_the_field_in_its_middle_eV": [-0.62, -0.22], "k_mesh": [4, 2, 1], "largest_force_eV_per_angstrom": 0.113, "relaxation_settled": true, "thickest_mixed_layer_angstrom": 3.3, "contact_atoms": 79, "contact_atoms_over_3.6_angstrom_from_the_semiconductors": 36, "structure_from_the_learned_potential": {"lattice_angstrom": [[4.319, 8.638, 0.0], [-8.638, 8.638, 0.0], [-2.151, 5.349, 41.243]], "species": ["Zr", "Zr", "Zr", "Zr", "Zr", "Zr", "Zr", "Zr", "Zr", "Zr", "Zr", "Zr", "As", "As", "As", "As", "As", "As", "In", "Zr", "Zr", "Zr", "Zr", "Zr", "Zr", "As", "Zr", "In", "Zr", "Zr", "In", "In", "As", "Zr", "As", "In", "In", "As", "As", "As", "In", "In", "In", "In", "In", "In", "As", "As", "As", "As", "As", "As", "In", "In", "In", "In", "In", "In", "As", "As", "As", "As", "As", "As", "In", "In", "In", "In", "In", "In", "As", "As", "As", "As", "As", "As", "In", "In", "In", "In", "In", "In", "As", "As", "As", "As", "As", "As", "In", "In", "In", "In", "In", "In", "As", "As", "As", "As", "As", "As", "In", "In", "In", "In", "In", "In", "As", "As", "As", "As", "As", "As", "In", "In", "In", "In", "In", "In", "Zr", "As", "As", "Zr", "Zr", "Zr", "Zr", "Zr", "Zr", "Zr", "Zr", "As", "As", "As", "As", "As", "As", "Zr", "Zr", "Zr", "Zr", "Zr", "Zr", "Zr", "Zr", "Zr", "Zr", "Zr", "Zr", "Zr", "Zr", "Zr", "Zr", "Zr", "Zr", "Zr", "Zr", "Zr", "Zr", "Zr", "Zr", "Zr", "Zr", "Zr", "Zr", "Zr", "Zr", "Zr", "Zr", "Zr", "Zr", "Zr", "Zr", "Zr", "Zr", "Zr", "Zr", "Zr", "Zr", "Zr", "Zr", "Zr", "Zr", "Zr", "Zr"], "cartesian_positions_angstrom": [[-1.908, 10.874, -16.201], [-2.965, 2.743, -16.096], [2.878, 8.155, -16.203], [-0.023, 8.422, -16.032], [-3.799, 13.519, -16.039], [-6.992, 7.902, -15.798], [-5.04, 10.593, -15.55], [1.717, 5.168, -15.809], [-3.259, 8.012, -15.896], [0.149, 2.316, -15.396], [-1.361, 5.444, -15.302], [-4.801, 5.109, -15.287], [3.731, 6.535, -14.232], [2.03, 9.688, -14.007], [-2.934, 12.022, -13.917], [-5.086, 7.85, -13.951], [-1.474, 7.883, -13.789], [0.471, 4.294, -13.364], [-6.708, 9.868, -13.17], [-0.53, 10.421, -13.432], [1.152, 7.138, -13.3], [-2.148, 3.572, -12.939], [3.2, 4.05, -13.039], [-3.42, 9.684, -12.607], [-6.864, 6.063, -12.851], [-4.68, 4.284, -12.596], [-3.388, 6.549, -12.424], [-0.292, -0.409, -11.975], [0.403, 2.448, -10.959], [1.628, 9.573, -11.036], [-0.892, 5.817, -11.071], [-6.582, 8.551, -10.029], [-1.108, 9.958, -10.749], [-2.408, 12.338, -10.896], [-4.5, 14.111, -10.912], [1.8, 6.597, -10.315], [-5.251, 11.179, -10.411], [-5.365, 6.226, -10.544], [-2.047, 3.37, -10.134], [-2.711, 8.152, -10.329], [-9.213, 8.791, -8.602], [-0.409, 12.836, -8.56], [0.372, 4.323, -8.476], [0.472, 8.686, -8.329], [-4.274, 8.545, -8.188], [-3.604, 13.066, -8.266], [0.006, 2.182, -6.914], [-0.019, 6.47, -6.922], [0.006, 10.807, -6.852], [-4.311, 6.294, -6.875], [-4.321, 10.84, -6.888], [-4.331, 15.255, -6.964], [-6.478, 6.478, -5.344], [-6.478, 10.797, -5.344], [2.16, 6.478, -5.344], [-2.16, 2.16, -5.344], [-2.16, 6.478, -5.344], [-2.16, 10.797, -5.344], [-6.478, 8.638, -3.818], [-6.478, 12.957, -3.818], [2.16, 8.638, -3.818], [-2.16, 4.319, -3.818], [-2.16, 8.638, -3.818], [-2.16, 12.957, -3.818], [0.0, 12.957, -2.29], [-4.319, 8.638, -2.29], [-4.319, 12.957, -2.29], [-4.319, 17.276, -2.29], [0.0, 4.319, -2.29], [0.0, 8.638, -2.29], [-4.319, 6.478, -0.764], [-4.319, 10.797, -0.764], [-4.319, 15.116, -0.764], [0.0, 2.16, -0.764], [0.0, 6.478, -0.764], [0.0, 10.797, -0.764], [-2.16, 2.16, 0.764], [-2.16, 6.478, 0.764], [-2.16, 10.797, 0.764], [-2.16, 15.116, 0.764], [-6.478, 10.797, 0.764], [2.16, 6.478, 0.764], [-2.16, 4.319, 2.29], [-2.16, 8.638, 2.29], [-2.16, 12.957, 2.29], [-6.478, 8.638, 2.29], [-6.478, 12.957, 2.29], [2.16, 8.638, 2.29], [-4.319, 17.276, 3.818], [0.0, 4.319, 3.818], [0.0, 8.638, 3.818], [0.0, 12.957, 3.818], [-4.319, 8.638, 3.818], [-4.319, 12.957, 3.818], [0.0, 2.16, 5.344], [0.0, 6.478, 5.344], [0.0, 10.797, 5.344], [-4.319, 6.478, 5.344], [-4.319, 10.797, 5.344], [-4.319, 15.116, 5.344], [-2.184, 15.271, 6.838], [-6.46, 10.739, 6.858], [2.184, 6.605, 6.889], [2.147, 10.73, 6.894], [-2.15, 6.449, 6.806], [-2.172, 10.742, 6.803], [-2.155, 13.006, 8.117], [2.111, 4.344, 8.271], [-2.235, 8.576, 8.291], [-2.205, 4.284, 8.447], [-6.305, 8.641, 8.641], [2.322, 8.747, 8.89], [-4.271, 12.81, 9.584], [-4.585, 4.653, 9.866], [0.094, 4.766, 9.922], [0.355, 1.237, 9.887], [-4.069, 7.889, 10.084], [-0.482, 9.088, 10.171], [-2.352, 2.471, 10.44], [-3.018, 10.768, 10.971], [-4.564, 14.843, 11.276], [1.669, 7.609, 11.669], [-1.009, 6.236, 12.338], [-6.767, 7.897, 11.949], [-0.77, 11.43, 12.4], [0.369, 2.95, 12.462], [-4.02, 6.026, 12.414], [-4.388, 12.317, 12.683], [-3.358, 9.014, 12.912], [-2.382, 3.836, 12.828], [3.734, 9.036, 12.596], [-5.978, 10.158, 13.399], [1.406, 5.356, 13.346], [-2.062, 13.842, 13.271], [-0.548, 8.7, 13.364], [-4.658, 15.244, 14.055], [1.803, 10.13, 14.095], [-2.442, 7.272, 15.284], [-0.724, 4.353, 15.095], [-4.055, 4.395, 15.134], [-8.105, 9.581, 15.094], [-6.236, 12.446, 15.321], [-5.788, 7.312, 14.925], [0.931, 7.273, 15.245], [-1.188, 10.192, 15.502], [-2.991, 12.79, 15.568], [-4.382, 10.002, 15.614], [2.97, 8.563, 17.489], [-3.915, 14.904, 17.235], [-1.324, 11.8, 18.045], [-0.185, 8.427, 17.922], [1.46, 5.667, 17.813], [-4.845, 11.792, 18.067], [-3.135, 8.979, 18.055], [-1.828, 5.421, 17.765], [0.313, 2.81, 17.693], [-6.487, 8.94, 17.75], [-4.844, 6.243, 17.65], [-2.797, 2.482, 17.089], [-1.818, 1.892, 19.941], [-4.071, 16.414, 20.066], [-2.435, 13.734, 19.971], [-0.609, 10.192, 20.611], [1.266, 7.543, 20.415], [-5.615, 13.526, 20.373], [-3.694, 10.859, 20.627], [-1.954, 7.372, 20.351], [-0.312, 4.648, 20.37], [-7.028, 10.709, 20.402], [-5.043, 7.97, 20.33], [-3.65, 4.548, 20.185], [2.957, 8.564, 22.617], [-3.896, 14.356, 22.606], [-1.897, 11.849, 22.885], [-0.074, 8.458, 23.25], [1.467, 5.621, 22.947], [-5.171, 11.291, 23.215], [-3.078, 8.904, 23.042], [-1.761, 5.891, 22.942], [0.202, 2.756, 23.032], [-6.79, 8.735, 22.728], [-4.998, 6.084, 22.617], [-2.97, 2.833, 22.693]]}, "structure_relaxed_in_r2scan": {"lattice_angstrom": [[4.319, 8.638, 0.0], [-8.638, 8.638, 0.0], [-2.195, 5.272, 41.258]], "species": ["Zr", "Zr", "Zr", "Zr", "Zr", "Zr", "Zr", "Zr", "Zr", "Zr", "Zr", "Zr", "As", "As", "As", "As", "As", "As", "In", "Zr", "Zr", "Zr", "Zr", "Zr", "Zr", "As", "Zr", "In", "Zr", "Zr", "In", "In", "As", "Zr", "As", "In", "In", "As", "As", "As", "In", "In", "In", "In", "In", "In", "As", "As", "As", "As", "As", "As", "In", "In", "In", "In", "In", "In", "As", "As", "As", "As", "As", "As", "In", "In", "In", "In", "In", "In", "As", "As", "As", "As", "As", "As", "In", "In", "In", "In", "In", "In", "As", "As", "As", "As", "As", "As", "In", "In", "In", "In", "In", "In", "As", "As", "As", "As", "As", "As", "In", "In", "In", "In", "In", "In", "As", "As", "As", "As", "As", "As", "In", "In", "In", "In", "In", "In", "Zr", "As", "As", "Zr", "Zr", "Zr", "Zr", "Zr", "Zr", "Zr", "Zr", "As", "As", "As", "As", "As", "As", "Zr", "Zr", "Zr", "Zr", "Zr", "Zr", "Zr", "Zr", "Zr", "Zr", "Zr", "Zr", "Zr", "Zr", "Zr", "Zr", "Zr", "Zr", "Zr", "Zr", "Zr", "Zr", "Zr", "Zr", "Zr", "Zr", "Zr", "Zr", "Zr", "Zr", "Zr", "Zr", "Zr", "Zr", "Zr", "Zr", "Zr", "Zr", "Zr", "Zr", "Zr", "Zr", "Zr", "Zr", "Zr", "Zr", "Zr", "Zr"], "cartesian_positions_angstrom": [[-1.894, 10.888, -16.153], [-2.963, 2.672, -16.077], [2.898, 8.205, -16.178], [0.014, 8.389, -16.074], [-3.728, 13.559, -16.08], [-6.991, 7.918, -15.899], [-5.031, 10.66, -15.599], [1.75, 5.206, -15.872], [-3.214, 8.065, -15.964], [0.215, 2.391, -15.479], [-1.388, 5.432, -15.42], [-4.728, 5.122, -15.355], [3.694, 6.511, -14.26], [1.993, 9.668, -13.981], [-2.95, 12.063, -13.933], [-5.058, 7.916, -14.066], [-1.462, 7.976, -13.831], [0.448, 4.35, -13.502], [-6.677, 9.898, -13.196], [-0.496, 10.518, -13.383], [1.107, 7.151, -13.262], [-2.166, 3.601, -12.975], [3.156, 4.054, -13.112], [-3.394, 9.735, -12.626], [-6.893, 6.177, -12.923], [-4.713, 4.389, -12.62], [-3.395, 6.632, -12.487], [-0.298, -0.273, -12.016], [0.432, 2.718, -11.145], [1.592, 9.66, -11.038], [-0.942, 5.788, -11.123], [-6.669, 8.667, -9.986], [-1.151, 10.046, -10.756], [-2.487, 12.416, -10.932], [-4.553, 14.133, -11.009], [1.757, 6.585, -10.265], [-5.27, 11.229, -10.476], [-5.402, 6.304, -10.623], [-2.072, 3.417, -10.048], [-2.698, 8.147, -10.36], [-9.247, 8.843, -8.6], [-0.438, 12.862, -8.614], [0.412, 4.294, -8.469], [0.467, 8.745, -8.336], [-4.332, 8.57, -8.252], [-3.682, 13.006, -8.275], [0.01, 2.179, -6.868], [-0.013, 6.487, -6.94], [-0.002, 10.855, -6.837], [-4.309, 6.325, -6.882], [-4.317, 10.814, -6.835], [-4.336, 15.244, -6.964], [-6.478, 6.478, -5.344], [-6.478, 10.797, -5.344], [2.16, 6.478, -5.344], [-2.16, 2.16, -5.344], [-2.16, 6.478, -5.344], [-2.16, 10.797, -5.344], [-6.478, 8.638, -3.818], [-6.478, 12.957, -3.818], [2.16, 8.638, -3.818], [-2.16, 4.319, -3.818], [-2.16, 8.638, -3.818], [-2.16, 12.957, -3.818], [0.0, 12.957, -2.29], [-4.319, 8.638, -2.29], [-4.319, 12.957, -2.29], [-4.319, 17.276, -2.29], [0.0, 4.319, -2.29], [0.0, 8.638, -2.29], [-4.319, 6.478, -0.764], [-4.319, 10.797, -0.764], [-4.319, 15.116, -0.764], [0.0, 2.16, -0.764], [0.0, 6.478, -0.764], [0.0, 10.797, -0.764], [-2.16, 2.16, 0.764], [-2.16, 6.478, 0.764], [-2.16, 10.797, 0.764], [-2.16, 15.116, 0.764], [-6.478, 10.797, 0.764], [2.16, 6.478, 0.764], [-2.16, 4.319, 2.29], [-2.16, 8.638, 2.29], [-2.16, 12.957, 2.29], [-6.478, 8.638, 2.29], [-6.478, 12.957, 2.29], [2.16, 8.638, 2.29], [-4.319, 17.276, 3.818], [0.0, 4.319, 3.818], [0.0, 8.638, 3.818], [0.0, 12.957, 3.818], [-4.319, 8.638, 3.818], [-4.319, 12.957, 3.818], [0.0, 2.16, 5.344], [0.0, 6.478, 5.344], [0.0, 10.797, 5.344], [-4.319, 6.478, 5.344], [-4.319, 10.797, 5.344], [-4.319, 15.116, 5.344], [-2.184, 15.256, 6.863], [-6.462, 10.753, 6.868], [2.192, 6.576, 6.931], [2.146, 10.744, 6.907], [-2.149, 6.437, 6.843], [-2.173, 10.758, 6.82], [-2.169, 13.003, 8.164], [2.073, 4.333, 8.33], [-2.255, 8.586, 8.298], [-2.186, 4.252, 8.471], [-6.275, 8.654, 8.601], [2.274, 8.758, 8.843], [-4.296, 12.799, 9.646], [-4.536, 4.597, 9.893], [0.056, 4.858, 9.986], [0.414, 1.285, 9.836], [-4.04, 7.843, 10.135], [-0.524, 8.965, 10.225], [-2.304, 2.354, 10.554], [-2.992, 10.772, 11.007], [-4.596, 14.828, 11.366], [1.619, 7.581, 11.737], [-1.071, 6.234, 12.398], [-6.836, 7.9, 11.985], [-0.769, 11.405, 12.437], [0.368, 2.95, 12.456], [-4.09, 6.05, 12.424], [-4.394, 12.306, 12.731], [-3.394, 8.994, 12.949], [-2.39, 3.827, 12.847], [3.642, 9.111, 12.577], [-5.96, 10.149, 13.425], [1.37, 5.357, 13.428], [-2.097, 13.837, 13.312], [-0.56, 8.681, 13.454], [-4.738, 15.311, 14.098], [1.766, 10.154, 14.238], [-2.539, 7.295, 15.327], [-0.75, 4.232, 15.121], [-4.052, 4.405, 15.13], [-8.123, 9.632, 15.072], [-6.237, 12.446, 15.398], [-5.8, 7.312, 14.959], [0.787, 7.22, 15.354], [-1.185, 10.221, 15.582], [-3.043, 12.818, 15.585], [-4.366, 9.982, 15.676], [3.021, 8.639, 17.449], [-3.848, 14.934, 17.254], [-1.412, 11.761, 18.061], [-0.106, 8.547, 18.023], [1.645, 5.685, 17.865], [-4.867, 11.807, 18.097], [-3.145, 8.862, 18.071], [-1.667, 5.603, 17.73], [0.382, 2.878, 17.713], [-6.532, 8.992, 17.771], [-4.862, 6.224, 17.681], [-2.791, 2.641, 17.239], [-1.672, 1.812, 20.064], [-4.086, 16.348, 20.028], [-2.368, 13.63, 20.045], [-0.513, 10.308, 20.644], [1.304, 7.476, 20.431], [-5.62, 13.467, 20.461], [-3.693, 10.745, 20.575], [-1.942, 7.428, 20.406], [-0.285, 4.662, 20.349], [-7.03, 10.679, 20.39], [-5.119, 7.922, 20.331], [-3.556, 4.551, 20.093], [2.96, 8.489, 22.643], [-3.837, 14.4, 22.608], [-1.967, 11.795, 22.856], [-0.11, 8.44, 23.145], [1.436, 5.612, 22.954], [-5.212, 11.312, 23.139], [-3.177, 8.856, 23.041], [-1.792, 5.914, 22.974], [0.217, 2.71, 23.012], [-6.847, 8.745, 22.795], [-4.976, 6.012, 22.626], [-2.939, 2.894, 22.732]]}}, {"contact_face": "(10-11)", "contact_strains_percent": [3.4, -5.2], "area_angstrom2": 93.3, "formula": "As44In40Zr56", "electron_barrier_eV": -0.48, "hole_barrier_eV": 0.73, "interface_energy_J_per_m2": -1.24, "k_mesh": [4, 2, 1], "largest_force_eV_per_angstrom": 0.095, "relaxation_settled": true, "thickest_mixed_layer_angstrom": 3.6, "contact_atoms": 56, "contact_atoms_over_3.6_angstrom_from_the_semiconductors": 19, "structure_from_the_learned_potential": {"lattice_angstrom": [[4.319, 4.319, 0.0], [-12.957, 8.638, 0.0], [1.12, -2.974, 37.797]], "species": ["Zr", "Zr", "Zr", "Zr", "Zr", "Zr", "Zr", "Zr", "Zr", "Zr", "As", "As", "As", "Zr", "As", "Zr", "As", "Zr", "Zr", "Zr", "Zr", "Zr", "Zr", "Zr", "In", "In", "Zr", "As", "As", "In", "In", "In", "As", "As", "In", "In", "In", "In", "In", "As", "As", "As", "As", "As", "In", "In", "In", "In", "In", "As", "As", "As", "As", "As", "In", "In", "In", "In", "In", "As", "As", "As", "As", "As", "In", "In", "In", "In", "In", "As", "As", "As", "As", "As", "In", "In", "In", "In", "In", "As", "As", "As", "As", "As", "In", "In", "In", "In", "In", "As", "As", "As", "In", "In", "As", "In", "As", "Zr", "Zr", "Zr", "Zr", "Zr", "Zr", "In", "In", "As", "As", "As", "As", "As", "Zr", "Zr", "Zr", "Zr", "Zr", "Zr", "Zr", "Zr", "Zr", "Zr", "Zr", "Zr", "Zr", "Zr", "Zr", "Zr", "Zr", "Zr", "Zr", "Zr", "Zr", "Zr", "Zr", "Zr", "Zr", "Zr", "Zr", "Zr", "Zr", "Zr"], "cartesian_positions_angstrom": [[-0.865, 3.477, -16.764], [-8.186, 9.145, -16.484], [1.977, 2.062, -16.651], [-3.508, 5.101, -16.278], [-6.048, 6.878, -16.064], [1.893, 5.065, -16.392], [-2.898, 8.19, -15.744], [-0.619, 6.547, -16.199], [-5.305, 10.336, -16.051], [-8.21, 12.4, -15.942], [-2.616, 2.892, -14.706], [-8.156, 7.363, -14.374], [2.549, 3.641, -14.169], [0.058, 2.224, -14.135], [-4.303, 6.635, -13.877], [-9.931, 9.475, -14.046], [-7.213, 10.916, -13.931], [-1.927, 5.217, -13.536], [-4.855, 3.888, -13.401], [-6.205, 8.518, -13.116], [-3.199, 9.329, -13.073], [1.279, 5.577, -12.602], [-8.492, 12.667, -12.19], [-9.537, 7.124, -11.979], [-10.589, 10.429, -11.352], [-0.538, 2.98, -11.366], [-4.41, 6.236, -11.202], [-7.039, 6.818, -11.025], [-3.262, 3.722, -11.153], [-1.238, 5.858, -10.693], [-2.438, 8.456, -10.306], [-6.619, 9.435, -10.194], [2.412, 4.307, -10.256], [-10.966, 8.146, -9.896], [0.095, 4.277, -8.633], [-8.643, 8.605, -8.395], [-4.591, 8.578, -8.348], [-4.591, 4.256, -8.45], [4.243, 4.306, -8.289], [0.017, 2.223, -6.925], [-8.632, 6.452, -6.88], [-8.693, 10.759, -6.848], [0.058, 6.413, -6.963], [-4.312, 6.401, -6.892], [-6.478, 10.797, -5.344], [-2.16, 6.478, -5.344], [-6.478, 6.478, -5.344], [2.16, 2.16, -5.344], [-2.16, 2.16, -5.344], [-10.797, 8.638, -3.818], [-6.478, 4.319, -3.818], [-6.478, 8.638, -3.818], [2.16, 4.319, -3.818], [-2.16, 4.319, -3.818], [-4.319, 8.638, -2.29], [0.0, 4.319, -2.29], [-4.319, 4.319, -2.29], [-8.638, 8.638, -2.29], [0.0, 0.0, -2.29], [-8.638, 6.478, -0.764], [0.0, 6.478, -0.764], [-4.319, 6.478, -0.764], [-8.638, 10.797, -0.764], [0.0, 2.16, -0.764], [-2.16, 6.478, 0.764], [2.16, 2.16, 0.764], [-2.16, 2.16, 0.764], [-6.478, 6.478, 0.764], [-6.478, 10.797, 0.764], [-6.478, 4.319, 2.29], [2.16, 4.319, 2.29], [-2.16, 4.319, 2.29], [-6.478, 8.638, 2.29], [-10.797, 8.638, 2.29], [0.0, 4.319, 3.818], [-8.638, 8.638, 3.818], [0.0, 0.0, 3.818], [-4.319, 4.319, 3.818], [-4.319, 8.638, 3.818], [0.0, 6.478, 5.344], [-8.638, 10.797, 5.344], [0.0, 2.16, 5.344], [-4.319, 6.478, 5.344], [-8.638, 6.478, 5.344], [2.164, 2.184, 6.922], [-6.454, 6.387, 6.892], [-6.462, 10.709, 6.868], [-2.169, 1.808, 6.811], [-2.17, 6.468, 6.905], [-5.936, 8.569, 8.458], [-10.969, 8.589, 8.467], [-6.181, 4.303, 8.624], [-3.129, 4.591, 8.837], [0.962, 4.688, 8.956], [-9.449, 12.147, 8.983], [-8.51, 7.858, 9.065], [-1.048, 2.823, 9.11], [-3.901, 7.394, 9.966], [-9.933, 10.119, 10.602], [-4.985, 4.152, 11.196], [-6.759, 8.804, 11.12], [-1.094, 0.881, 11.132], [-1.019, 4.394, 11.348], [-8.559, 6.06, 11.348], [-7.348, 11.794, 11.257], [-2.42, 6.593, 12.02], [-5.778, 6.526, 12.002], [-3.011, 2.555, 12.205], [1.104, 2.775, 11.98], [-8.637, 9.419, 12.968], [-4.023, 8.179, 13.554], [-9.394, 11.921, 13.643], [-0.8, 6.892, 14.152], [-11.219, 9.351, 13.749], [-6.262, 10.501, 13.956], [-2.854, 4.696, 14.089], [1.046, 4.674, 13.967], [-7.548, 7.289, 14.032], [-0.867, 2.331, 14.059], [-5.539, 5.432, 14.556], [-3.069, 6.854, 16.35], [-5.859, 8.306, 16.326], [-8.69, 9.699, 15.892], [1.545, 2.754, 16.25], [-0.966, 4.714, 16.59], [-4.483, 3.936, 16.917], [-7.562, 5.572, 16.702], [-10.204, 7.084, 16.79], [-12.917, 8.641, 16.42], [-2.498, 1.769, 16.637], [-5.24, 6.276, 18.833], [-7.866, 8.007, 18.797], [-10.71, 9.508, 18.59], [-0.481, 2.554, 18.786], [-2.808, 4.535, 19.39], [-2.455, 7.817, 19.24], [-5.059, 9.441, 19.337], [-7.913, 11.029, 18.988], [2.354, 4.064, 18.942], [-0.014, 5.999, 19.301]]}, "structure_relaxed_in_r2scan": {"lattice_angstrom": [[4.319, 4.319, 0.0], [-12.957, 8.638, 0.0], [1.21, -2.96, 37.781]], "species": ["Zr", "Zr", "Zr", "Zr", "Zr", "Zr", "Zr", "Zr", "Zr", "Zr", "As", "As", "As", "Zr", "As", "Zr", "As", "Zr", "Zr", "Zr", "Zr", "Zr", "Zr", "Zr", "In", "In", "Zr", "As", "As", "In", "In", "In", "As", "As", "In", "In", "In", "In", "In", "As", "As", "As", "As", "As", "In", "In", "In", "In", "In", "As", "As", "As", "As", "As", "In", "In", "In", "In", "In", "As", "As", "As", "As", "As", "In", "In", "In", "In", "In", "As", "As", "As", "As", "As", "In", "In", "In", "In", "In", "As", "As", "As", "As", "As", "In", "In", "In", "In", "In", "As", "As", "As", "In", "In", "As", "In", "As", "Zr", "Zr", "Zr", "Zr", "Zr", "Zr", "In", "In", "As", "As", "As", "As", "As", "Zr", "Zr", "Zr", "Zr", "Zr", "Zr", "Zr", "Zr", "Zr", "Zr", "Zr", "Zr", "Zr", "Zr", "Zr", "Zr", "Zr", "Zr", "Zr", "Zr", "Zr", "Zr", "Zr", "Zr", "Zr", "Zr", "Zr", "Zr", "Zr", "Zr"], "cartesian_positions_angstrom": [[-0.885, 3.526, -16.769], [-8.22, 9.067, -16.465], [1.94, 2.052, -16.689], [-3.504, 5.189, -16.294], [-6.054, 6.796, -15.929], [1.867, 5.045, -16.329], [-3.009, 8.28, -15.786], [-0.628, 6.631, -16.219], [-5.344, 10.415, -16.013], [-8.256, 12.326, -15.928], [-2.63, 2.943, -14.735], [-8.171, 7.413, -14.281], [2.528, 3.581, -14.13], [0.02, 2.193, -14.152], [-4.193, 6.696, -13.79], [-10.071, 9.38, -14.079], [-7.131, 11.014, -13.864], [-1.822, 5.224, -13.576], [-4.905, 4.001, -13.474], [-6.156, 8.583, -13.105], [-3.216, 9.341, -13.0], [1.273, 5.611, -12.684], [-8.484, 12.756, -12.198], [-9.536, 7.276, -11.888], [-10.526, 10.427, -11.354], [-0.513, 2.916, -11.354], [-4.402, 6.306, -11.094], [-7.021, 6.854, -11.023], [-3.232, 3.82, -11.262], [-1.174, 5.864, -10.739], [-2.33, 8.425, -10.296], [-6.565, 9.495, -10.22], [2.373, 4.304, -10.303], [-10.977, 8.177, -9.808], [0.011, 4.217, -8.651], [-8.57, 8.585, -8.428], [-4.552, 8.541, -8.397], [-4.494, 4.294, -8.448], [4.172, 4.308, -8.306], [0.006, 2.199, -6.892], [-8.623, 6.42, -6.887], [-8.694, 10.752, -6.848], [0.048, 6.406, -6.965], [-4.315, 6.421, -6.844], [-6.478, 10.797, -5.344], [-2.16, 6.478, -5.344], [-6.478, 6.478, -5.344], [2.16, 2.16, -5.344], [-2.16, 2.16, -5.344], [-10.797, 8.638, -3.818], [-6.478, 4.319, -3.818], [-6.478, 8.638, -3.818], [2.16, 4.319, -3.818], [-2.16, 4.319, -3.818], [-4.319, 8.638, -2.29], [0.0, 4.319, -2.29], [-4.319, 4.319, -2.29], [-8.638, 8.638, -2.29], [0.0, 0.0, -2.29], [-8.638, 6.478, -0.764], [0.0, 6.478, -0.764], [-4.319, 6.478, -0.764], [-8.638, 10.797, -0.764], [0.0, 2.16, -0.764], [-2.16, 6.478, 0.764], [2.16, 2.16, 0.764], [-2.16, 2.16, 0.764], [-6.478, 6.478, 0.764], [-6.478, 10.797, 0.764], [-6.478, 4.319, 2.29], [2.16, 4.319, 2.29], [-2.16, 4.319, 2.29], [-6.478, 8.638, 2.29], [-10.797, 8.638, 2.29], [0.0, 4.319, 3.818], [-8.638, 8.638, 3.818], [0.0, 0.0, 3.818], [-4.319, 4.319, 3.818], [-4.319, 8.638, 3.818], [0.0, 6.478, 5.344], [-8.638, 10.797, 5.344], [0.0, 2.16, 5.344], [-4.319, 6.478, 5.344], [-8.638, 6.478, 5.344], [2.16, 2.271, 6.966], [-6.448, 6.417, 6.949], [-6.461, 10.714, 6.879], [-2.165, 1.802, 6.816], [-2.168, 6.42, 6.929], [-5.88, 8.636, 8.499], [-10.856, 8.596, 8.433], [-6.014, 4.3, 8.601], [-3.143, 4.562, 8.828], [0.957, 4.659, 9.001], [-9.383, 12.19, 9.002], [-8.433, 7.786, 9.091], [-1.074, 2.722, 9.117], [-3.832, 7.482, 9.911], [-10.001, 10.148, 10.512], [-4.938, 4.173, 11.243], [-6.75, 8.849, 11.174], [-1.109, 0.855, 11.177], [-1.188, 4.386, 11.289], [-8.439, 5.997, 11.352], [-7.37, 11.768, 11.241], [-2.462, 6.626, 12.002], [-5.672, 6.586, 11.972], [-3.026, 2.551, 12.256], [1.018, 2.879, 11.969], [-8.722, 9.372, 12.91], [-4.044, 8.235, 13.586], [-9.447, 11.876, 13.66], [-0.861, 6.915, 14.145], [-11.343, 9.376, 13.622], [-6.332, 10.517, 13.958], [-2.911, 4.765, 14.106], [1.044, 4.718, 14.073], [-7.508, 7.29, 14.006], [-0.908, 2.407, 14.153], [-5.546, 5.445, 14.557], [-3.066, 6.867, 16.407], [-5.916, 8.346, 16.318], [-8.783, 9.651, 15.83], [1.581, 2.73, 16.251], [-0.989, 4.754, 16.576], [-4.434, 3.889, 16.858], [-7.575, 5.555, 16.656], [-10.125, 7.05, 16.853], [-12.826, 8.564, 16.379], [-2.464, 1.65, 16.748], [-5.202, 6.282, 18.78], [-7.783, 7.99, 18.855], [-10.706, 9.518, 18.609], [-0.375, 2.62, 18.734], [-2.799, 4.454, 19.306], [-2.376, 7.808, 19.364], [-4.995, 9.438, 19.297], [-7.889, 10.994, 19.007], [2.497, 4.065, 18.966], [0.025, 5.948, 19.314]]}}], "notes_on_the_results": {"notes": ["in cells 1, 2 and 3 the two interfaces together are rich in the semiconductor's anions, as the search could choose among a face's endings and add atoms; a real contact with fewer to draw on could have another barrier", "at electron barriers under 0.11 eV the Fermi level is inside r²SCAN's own conduction band, whose electrons may hold the barrier up", "in all of its cells the two crystals have mixed, so the interface isn't abrupt: the barrier there is that of the mixed layer found, and not of the contact's own crystal and face, and the interface energy includes the heat of that reaction, as far as this thin cell and short search let it go", "the search could add or remove atoms at the chemical potentials given, as if from a reservoir, and the interface energy includes what that gained; had the two crystals been their only source, with pure elements left over, the same cells would give −1.31 J/m², or less if those elements reacted in turn"]}, "run_times": ["structure search with the learned potential PET-MAD, 6 runs (88 to 183 atoms): 320 to 747 s each on 16 vCPUs (AMD EPYC, Intel Xeon).", "r²SCAN relaxation in our DFT code, 2 runs (136 to 140 atoms): 210 to 239 s each on 16 vCPUs (AMD EPYC).", "r²SCAN single point in our DFT code (136 atoms): 339 s on 60 vCPUs (AMD EPYC).", "r²SCAN relaxation in our DFT code (183 atoms): 962 s on 60 vCPUs (AMD EPYC).", "r²SCAN single point in our DFT code (183 atoms): 146 s on 60 vCPUs (AMD EPYC).", "r²SCAN single point in our DFT code (140 atoms): 145 s on 16 vCPUs (AMD EPYC)."]}